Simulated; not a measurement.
{"series": "Ions by the loss of OH2 from M(CO)5(OH2), in the gas", "what_changes": "the central atom, M", "about": "These values are gathered from the members' own records, and the series may have further members that aren't given here. A pair of members is compared in the methods that have both. The methods disagree on it if two put it in opposite orders, each by more than any stated margin, and it's otherwise too close to tell if one is within that margin. Signs are counted likewise. A percentage is null where the mean size is within the margin. Agreement between methods doesn't show that they're right.", "quantities": [{"quantity": "the threshold at 0 K of dissociative ionisation, in eV", "methods_and_checks": ["A threshold is the least energy that an electron has to bring for the parts at rest, with no barrier or resonance calculated, and a negative one means that the step gives out energy. Single points in PySCF, in a triple-zeta basis with diffuse functions (quadruple zeta for CCSD(T)), on ωB97X-D3(BJ) structures, with a shared spin–orbit shift and, unless the value is vertical, zero-point energy. A member may never have been made. Each ion has the lowest form that any start reached. Other isomers weren't searched for, and may lie lower. The check that follows covers only the members that are marked as within it. On 16 measured thresholds of dissociative ionisation (of halomethanes, three hydrides and three carbonyls), ωB97M-V is off by a mean of 0.25 eV (2.1%), which passes the limit of 3% that was set beforehand, as do its trends."], "members": [{"member": "e⁻ + Cr(CO)5(OH2) → Cr(CO)5⁺ + H2O + 2 e⁻", "note": "The methods disagree on the spin of Cr(CO)5⁺: the quartet is lower in ωB97M-V, by up to 0.03 eV. The relaxed Cr(CO)5⁺ is taken as the doublet in every method. ωB97M-V lies 0.54 eV outside the other functionals' range for this value, so the main value is unsure. In smaller compounds of transition metals where it did so, CCSD(T) usually lay towards the others.", "ωB97M-V": 8.17, "PBE0-D3(BJ)": 8.71, "r²SCAN-D4": 9.2, "B2GP-PLYP-D3(BJ)": 9.74}, {"member": "e⁻ + Mo(CO)5(OH2) → Mo(CO)5⁺ + H2O + 2 e⁻", "note": "ωB97M-V lies 0.45 eV outside the other functionals' range for this value, so the main value is unsure. In smaller compounds of transition metals where it did so, CCSD(T) usually lay towards the others.", "ωB97M-V": 8.6, "PBE0-D3(BJ)": 9.05, "r²SCAN-D4": 9.31, "B2GP-PLYP-D3(BJ)": 9.24}, {"member": "e⁻ + W(CO)5(OH2) → W(CO)5⁺ + H2O + 2 e⁻", "note": "ωB97M-V lies 0.44 eV outside the other functionals' range for this value, so the main value is unsure. In smaller compounds of transition metals where it did so, CCSD(T) usually lay towards the others.", "ωB97M-V": 8.8, "PBE0-D3(BJ)": 9.24, "r²SCAN-D4": 9.48, "B2GP-PLYP-D3(BJ)": 9.36}], "agreement": {"margin": 0.05, "all methods": {"on_each_member's_sign": {"agree": 3, "disagree": 0}, "on_each_pair's_order": {"agree": 1, "disagree": 2}}, "PBE0-D3(BJ) against ωB97M-V": {"on_each_member's_sign": {"agree": 3, "disagree": 0}, "on_each_pair's_order": {"agree": 3, "disagree": 0}, "mean_difference": 0.477, "mean_absolute_difference_as_percent_of_the_mean_size": 5.6, "mean_absolute_difference_in_changes_between_members_as_percent_of_their_mean_size": 15.9}, "r²SCAN-D4 against ωB97M-V": {"on_each_member's_sign": {"agree": 3, "disagree": 0}, "on_each_pair's_order": {"agree": 3, "disagree": 0}, "mean_difference": 0.807, "mean_absolute_difference_as_percent_of_the_mean_size": 9.5, "mean_absolute_difference_in_changes_between_members_as_percent_of_their_mean_size": 55.6}, "B2GP-PLYP-D3(BJ) against ωB97M-V": {"on_each_member's_sign": {"agree": 3, "disagree": 0}, "on_each_pair's_order": {"agree": 1, "disagree": 2}, "mean_difference": 0.923, "mean_absolute_difference_as_percent_of_the_mean_size": 10.8, "mean_absolute_difference_in_changes_between_members_as_percent_of_their_mean_size": 160.3}}}, {"quantity": "the threshold at 0 K of dissociative attachment, with the electron on what remains, in eV", "methods_and_checks": ["A threshold is the least energy that an electron has to bring for the parts at rest, with no barrier or resonance calculated, and a negative one means that the step gives out energy. Single points in PySCF, in a triple-zeta basis with diffuse functions (quadruple zeta for CCSD(T)), on ωB97X-D3(BJ) structures, with a shared spin–orbit shift and, unless the value is vertical, zero-point energy. A member may never have been made. Each ion has the lowest form that any start reached. Other isomers weren't searched for, and may lie lower. Thresholds of attachment aren't checked against measurements."], "members": [{"member": "e⁻ + Cr(CO)5(OH2) → Cr(CO)5⁻ + H2O", "note": "In the reference determinant of B2GP-PLYP-D3(BJ), Cr(CO)5⁻ is a mixture of spins (⟨S²⟩ is 1.06, against 0.75 for a pure doublet), which makes B2GP-PLYP-D3(BJ) less sure.", "ωB97M-V": -1.17, "PBE0-D3(BJ)": -1.48, "r²SCAN-D4": -1.59, "B2GP-PLYP-D3(BJ)": -0.92}, {"member": "e⁻ + Mo(CO)5(OH2) → Mo(CO)5⁻ + H2O", "ωB97M-V": -1.02, "PBE0-D3(BJ)": -1.25, "r²SCAN-D4": -1.32, "B2GP-PLYP-D3(BJ)": -1.13}, {"member": "e⁻ + W(CO)5(OH2) → W(CO)5⁻ + H2O", "ωB97M-V": -1.18, "PBE0-D3(BJ)": -1.37, "r²SCAN-D4": -1.43, "B2GP-PLYP-D3(BJ)": -1.19}], "agreement": {"margin": 0.05, "all methods": {"on_each_member's_sign": {"agree": 3, "disagree": 0}, "on_each_pair's_order": {"agree": 1, "disagree": 2}}, "PBE0-D3(BJ) against ωB97M-V": {"on_each_member's_sign": {"agree": 3, "disagree": 0}, "on_each_pair's_order": {"agree": 2, "disagree": 0, "too_close_to_tell": 1}, "mean_difference": -0.243, "mean_absolute_difference_as_percent_of_the_mean_size": 21.7, "mean_absolute_difference_in_changes_between_members_as_percent_of_their_mean_size": 75.0}, "r²SCAN-D4 against ωB97M-V": {"on_each_member's_sign": {"agree": 3, "disagree": 0}, "on_each_pair's_order": {"agree": 2, "disagree": 0, "too_close_to_tell": 1}, "mean_difference": -0.323, "mean_absolute_difference_as_percent_of_the_mean_size": 28.8, "mean_absolute_difference_in_changes_between_members_as_percent_of_their_mean_size": 106.3}, "B2GP-PLYP-D3(BJ) against ωB97M-V": {"on_each_member's_sign": {"agree": 3, "disagree": 0}, "on_each_pair's_order": {"agree": 1, "disagree": 1, "too_close_to_tell": 1}, "mean_difference": 0.0433, "mean_absolute_difference_as_percent_of_the_mean_size": 11.0, "mean_absolute_difference_in_changes_between_members_as_percent_of_their_mean_size": 225.0}}}]}